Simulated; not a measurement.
{"material": "Ag₃In on Ge(111)", "family": "metallic compounds on silicon and germanium", "design": {"semiconductor": "Ge", "face": "(111)", "contact": "Ag3In"}, "name": "Ag₃In on Ge(111)", "semiconductor": "Ge", "semiconductor_face": "(111)", "contact": "Ag3In", "contact_structure": "relaxed from COD 1510013", "contact_space_group": "Pm-3m", "spin": "none, so any magnetic order is left out", "terminating_element": null, "segregated_element": null, "method": "Periodic cells of alternating semiconductor and contact, each with two interfaces and its own orientation of the contact, which takes the strain. The learned potential PET-MAD chose each cell's endings and arrangement. Our DFT code then relaxed all but the semiconductor's middle in r²SCAN (PAW, 480 eV). A barrier joins r²SCAN's Fermi level to the bulk's HSE06 band edges through the electrostatic potential in that middle, with spin–orbit coupling in the valence edge. It and the interface energy are means of the cell's two interfaces. The interface energy is against the bulk semiconductor and the strained contact, whose strain energy is the learned potential's, at the chemical potentials given, which are in the middle of any range that is left free, and against the pure element for any added atoms. That with no reservoir has each cell at the potentials that favour it least, of those that the two crystals allow. A relaxation has settled once its forces are under 0.12 eV/Å and the next step promises under 0.03 eV, or once they are under 0.35 eV/Å and two steps have gained under 0.03 eV.", "check_against_measurements": {"summary": "This method failed its comparison with measurements on such contacts. Against published barriers of 12 compound contacts on Si and Ge, half of them sputtered nitrides and most with one reading, it was 0.30 eV off (root mean square). The difference between two contacts was 0.36 eV off, which is worse than the 0.26 eV of predicting none, and had the right sign in only 7 of 18 pairs that differ by 0.2 eV or more. Three of the nitrides, including the worst miss, had an amorphous layer at the interface, which the calculation lacks, but it fails without them too. SiGe and interface energies are unchecked. So these values are this method's, and aren't known to be a real contact's.", "properties": {}}, "known_limit": "In the comparison with measurements, six of the seven contacts on Ge whose electron barriers were calculated under 0.35 eV measure 0.49 to 0.60 eV. So a low calculated electron barrier on Ge, or a high one for holes, is probably not a real contact's.", "notes": ["every interface is clean and at 0 K; the search lets the outer 3 to 4 Å of each crystal mix, which for a reactive metal can take up most or all of the contact, as that may be only 11 Å thick", "the search is short and can miss the lowest arrangement, and the barriers have no image lowering or band bending", "the k-mesh is shifted to leave out the zone's centre, so states at a band's very edge aren't sampled; a negative barrier means that the Fermi level lies in the band, and its size is rough", "VASP supplied the band edges' small steps from the k-mesh to the true extrema, and the spin–orbit shift"], "caution": "Some of these results are doubtful; see the notes after them.", "electron_barrier_eV": 0.73, "hole_barrier_eV": -0.07, "hse06_band_gap_eV": 0.65, "interface_energy_J_per_m2": 0.59, "interface_energy_with_no_reservoir_J_per_m2": 0.61, "values_are": "means over the cells", "cells_without_a_result": 0, "barrier_standard_error_eV": 0.08, "barrier_standard_error_is": "from the 0.14 eV by which such a contact's cells usually scatter", "chemical_potentials_against_the_elements_eV": {"Ge": 0.0, "Ag": -0.03, "In": -0.08}, "cells": [{"contact_face": "(111)", "contact_strains_percent": [3.6, 3.6], "area_angstrom2": 97.6, "formula": "Ag52Ge112In20", "electron_barrier_eV": 0.73, "hole_barrier_eV": -0.07, "interface_energy_J_per_m2": 0.58, "k_mesh": [4, 4, 1], "largest_force_eV_per_angstrom": 0.038, "relaxation_settled": true, "thickest_mixed_layer_angstrom": 0.0, "contact_atoms": 72, "contact_atoms_over_3.6_angstrom_from_the_semiconductors": 48, "structure_from_the_learned_potential": {"lattice_angstrom": [[-2.007, 10.427, 0.0], [-8.027, -6.951, 0.0], [0.43, 2.931, 40.704]], "species": ["In", "In", "In", "Ag", "Ag", "Ag", "Ag", "Ag", "Ag", "Ag", "Ag", "Ag", "Ag", "Ag", "Ag", "Ag", "Ag", "In", "In", "In", "Ag", "Ag", "Ag", "In", "Ge", "Ge", "Ge", "Ge", "Ge", "Ge", "Ge", "Ge", "Ge", "Ge", "Ge", "Ge", "Ge", "Ge", "Ge", "Ge", "Ge", "Ge", "Ge", "Ge", "Ge", "Ge", "Ge", "Ge", "Ge", "Ge", "Ge", "Ge", "Ge", "Ge", "Ge", "Ge", "Ge", "Ge", "Ge", "Ge", "Ge", "Ge", "Ge", "Ge", "Ge", "Ge", "Ge", "Ge", "Ge", "Ge", "Ge", "Ge", "Ge", "Ge", "Ge", "Ge", "Ge", "Ge", "Ge", "Ge", "Ge", "Ge", "Ge", "Ge", "Ge", "Ge", "Ge", "Ge", "Ge", "Ge", "Ge", "Ge", "Ge", "Ge", "Ge", "Ge", "Ge", "Ge", "Ge", "Ge", "Ge", "Ge", "Ge", "Ge", "Ge", "Ge", "Ge", "Ge", "Ge", "Ge", "Ge", "Ge", "Ge", "Ge", "Ge", "Ge", "Ge", "Ge", "Ge", "Ge", "Ge", "Ge", "Ge", "Ge", "Ge", "Ge", "Ge", "Ge", "Ge", "Ge", "Ge", "Ge", "Ge", "Ge", "Ge", "Ge", "In", "Ag", "Ag", "Ag", "Ag", "In", "In", "In", "Ag", "Ag", "Ag", "Ag", "Ag", "Ag", "Ag", "Ag", "Ag", "Ag", "Ag", "In", "Ag", "In", "Ag", "In", "Ag", "Ag", "Ag", "In", "Ag", "Ag", "Ag", "In", "Ag", "Ag", "Ag", "In", "Ag", "Ag", "Ag", "In", "Ag", "Ag", "Ag", "In", "Ag", "Ag", "Ag", "In"], "cartesian_positions_angstrom": [[-0.75, 1.188, -16.886], [-6.825, 0.098, -16.888], [-4.728, 5.852, -16.866], [-1.771, 6.392, -16.909], [-3.847, 8.684, -16.866], [-8.84, 2.399, -16.874], [-7.843, -2.842, -16.842], [-7.845, 5.257, -16.824], [-5.854, 2.946, -16.807], [-4.82, -2.314, -16.809], [-2.742, 3.499, -16.789], [-3.863, 0.524, -16.789], [-2.131, 8.114, -14.587], [-7.274, 1.827, -14.51], [-3.038, 5.272, -14.513], [-5.278, -0.647, -14.495], [-1.062, 2.813, -14.497], [-4.134, 2.353, -14.49], [-2.202, -0.152, -14.481], [-6.289, 4.704, -14.462], [-5.194, 7.483, -14.453], [-6.244, -3.448, -14.447], [-9.195, 4.066, -14.418], [-8.2, -1.178, -14.408], [-8.0, -4.654, -12.104], [-1.988, 5.761, -12.053], [-7.995, 2.304, -12.047], [-6.013, -1.153, -12.029], [-6.022, 5.784, -11.959], [-2.009, -1.112, -11.947], [-4.025, 2.318, -11.832], [-3.984, 6.954, -11.159], [-6.038, -3.47, -11.142], [-9.988, 3.481, -11.126], [-1.964, 3.457, -11.105], [-8.025, 0.004, -11.097], [-4.032, -0.009, -11.032], [-6.039, 3.469, -11.02], [-4.006, 6.953, -8.656], [-6.022, -3.473, -8.65], [-10.022, 3.479, -8.641], [-1.985, 3.476, -8.629], [-8.031, -0.001, -8.624], [-4.016, -0.008, -8.583], [-6.025, 3.484, -8.575], [-3.997, 4.638, -7.794], [-2.008, 8.114, -7.794], [-1.996, 1.158, -7.791], [-4.01, -2.331, -7.79], [-8.018, -2.315, -7.785], [-8.033, 4.646, -7.781], [-6.028, 1.156, -7.778], [-8.027, -2.317, -5.325], [-2.007, 8.11, -5.325], [-6.02, 1.158, -5.325], [-8.027, 4.634, -5.325], [-2.007, 1.158, -5.325], [-4.013, 4.634, -5.325], [-4.013, -2.317, -5.325], [-6.02, -1.158, -4.506], [-8.027, 2.317, -4.506], [-4.013, 2.317, -4.506], [-6.02, 5.793, -4.506], [-8.027, -4.634, -4.506], [-2.007, 5.793, -4.506], [-2.007, -1.158, -4.506], [-6.02, -1.158, -2.048], [-8.027, 2.317, -2.048], [-4.013, 2.317, -2.048], [-6.02, 5.793, -2.048], [-8.027, -4.634, -2.048], [-2.007, 5.793, -2.048], [-2.007, -1.158, -2.048], [-4.013, 0.0, -1.229], [-6.02, 3.476, -1.229], [-2.007, 3.476, -1.229], [-4.013, 6.951, -1.229], [-6.02, -3.476, -1.229], [-8.027, 0.0, -1.229], [-2.007, 10.427, -1.229], [-4.013, 0.0, 1.229], [-6.02, 3.476, 1.229], [-2.007, 3.476, 1.229], [-4.013, 6.951, 1.229], [-6.02, -3.476, 1.229], [-8.027, 0.0, 1.229], [0.0, 0.0, 1.229], [-2.007, 1.158, 2.048], [-4.013, 4.634, 2.048], [-8.027, -2.317, 2.048], [-2.007, 8.11, 2.048], [-4.013, -2.317, 2.048], [-6.02, 1.158, 2.048], [-8.027, 4.634, 2.048], [-2.007, 1.158, 4.506], [-4.013, 4.634, 4.506], [-8.027, -2.317, 4.506], [-2.007, 8.11, 4.506], [-4.013, -2.317, 4.506], [-6.02, 1.158, 4.506], [-8.027, 4.634, 4.506], [-8.027, -4.634, 5.325], [-2.007, 5.793, 5.325], [-6.02, -1.158, 5.325], [-8.027, 2.317, 5.325], [-2.007, -1.158, 5.325], [-4.013, 2.317, 5.325], [-6.02, 5.793, 5.325], [-2.012, -1.14, 7.779], [-8.031, -4.63, 7.78], [-2.005, 5.784, 7.786], [-8.033, 2.308, 7.79], [-6.041, 5.794, 7.789], [-6.026, -1.158, 7.791], [-4.024, 2.323, 7.793], [-4.02, 6.961, 8.561], [-10.032, 3.486, 8.611], [-4.022, 0.008, 8.627], [-2.008, 3.464, 8.635], [-8.031, -0.008, 8.64], [-6.037, 3.474, 8.637], [-6.04, -3.472, 8.64], [-4.013, 6.983, 10.995], [-10.033, 3.47, 11.08], [-4.006, -0.017, 11.106], [-1.999, 3.457, 11.12], [-8.06, -0.017, 11.125], [-6.039, -3.457, 11.122], [-6.039, 3.474, 11.125], [-4.002, 4.68, 11.877], [-4.0, -2.343, 11.973], [-2.039, 8.115, 11.981], [-6.032, 1.128, 12.029], [-8.04, 4.657, 12.038], [-1.996, 1.136, 12.046], [-8.057, -2.331, 12.086], [-4.625, 2.39, 14.381], [-1.636, 2.848, 14.429], [-6.802, -3.376, 14.43], [-7.7, 1.689, 14.426], [-8.768, -1.19, 14.454], [-5.736, -0.602, 14.445], [-7.667, -6.346, 14.459], [-3.754, 5.439, 14.44], [-2.614, 0.091, 14.456], [-6.837, 4.797, 14.474], [-2.563, 8.175, 14.489], [-3.781, -2.771, 14.489], [-5.404, 5.856, 16.769], [-3.339, 3.564, 16.799], [-7.406, 0.045, 16.791], [-4.369, 0.595, 16.797], [-2.37, 6.416, 16.805], [-6.423, -5.09, 16.85], [-9.366, 2.397, 16.828], [-2.346, -1.678, 16.794], [-5.414, -2.276, 16.848], [-6.426, 2.986, 16.814], [-1.34, 1.218, 16.867], [-8.423, -2.847, 16.864], [-8.066, 3.552, 19.169], [-6.046, 1.219, 19.133], [-5.04, 4.128, 19.142], [-9.06, 0.64, 19.151], [-4.032, -1.105, 19.166], [-4.054, 7.003, 19.154], [-1.038, -0.534, 19.171], [-5.024, -3.979, 19.175], [-2.06, 4.709, 19.197], [-8.072, -4.556, 19.21], [-7.052, -1.653, 19.172], [-3.048, 1.803, 19.154], [-2.697, 8.138, 21.498], [-8.738, -1.081, 21.508], [-7.702, 1.805, 21.492], [-3.716, 5.274, 21.566], [-6.711, -3.388, 21.492], [-6.717, 4.727, 21.495], [-3.7, -2.828, 21.546], [-7.729, -6.299, 21.507], [-4.712, 2.378, 21.5], [-2.721, 0.055, 21.504], [-1.738, 2.966, 21.544], [-5.71, -0.502, 21.521]]}, "structure_relaxed_in_r2scan": {"lattice_angstrom": [[-2.007, 10.427, 0.0], [-8.027, -6.951, 0.0], [0.483, 2.934, 40.685]], "species": ["In", "In", "In", "Ag", "Ag", "Ag", "Ag", "Ag", "Ag", "Ag", "Ag", "Ag", "Ag", "Ag", "Ag", "Ag", "Ag", "In", "In", "In", "Ag", "Ag", "Ag", "In", "Ge", "Ge", "Ge", "Ge", "Ge", "Ge", "Ge", "Ge", "Ge", "Ge", "Ge", "Ge", "Ge", "Ge", "Ge", "Ge", "Ge", "Ge", "Ge", "Ge", "Ge", "Ge", "Ge", "Ge", "Ge", "Ge", "Ge", "Ge", "Ge", "Ge", "Ge", "Ge", "Ge", "Ge", "Ge", "Ge", "Ge", "Ge", "Ge", "Ge", "Ge", "Ge", "Ge", "Ge", "Ge", "Ge", "Ge", "Ge", "Ge", "Ge", "Ge", "Ge", "Ge", "Ge", "Ge", "Ge", "Ge", "Ge", "Ge", "Ge", "Ge", "Ge", "Ge", "Ge", "Ge", "Ge", "Ge", "Ge", "Ge", "Ge", "Ge", "Ge", "Ge", "Ge", "Ge", "Ge", "Ge", "Ge", "Ge", "Ge", "Ge", "Ge", "Ge", "Ge", "Ge", "Ge", "Ge", "Ge", "Ge", "Ge", "Ge", "Ge", "Ge", "Ge", "Ge", "Ge", "Ge", "Ge", "Ge", "Ge", "Ge", "Ge", "Ge", "Ge", "Ge", "Ge", "Ge", "Ge", "Ge", "Ge", "Ge", "Ge", "In", "Ag", "Ag", "Ag", "Ag", "In", "In", "In", "Ag", "Ag", "Ag", "Ag", "Ag", "Ag", "Ag", "Ag", "Ag", "Ag", "Ag", "In", "Ag", "In", "Ag", "In", "Ag", "Ag", "Ag", "In", "Ag", "Ag", "Ag", "In", "Ag", "Ag", "Ag", "In", "Ag", "Ag", "Ag", "In", "Ag", "Ag", "Ag", "In", "Ag", "Ag", "Ag", "In"], "cartesian_positions_angstrom": [[-0.735, 1.155, -16.853], [-6.836, 0.1, -16.847], [-4.71, 5.836, -16.852], [-1.754, 6.364, -16.911], [-3.852, 8.685, -16.846], [-8.832, 2.387, -16.887], [-7.818, -2.858, -16.82], [-7.813, 5.22, -16.794], [-5.826, 2.928, -16.774], [-4.802, -2.311, -16.793], [-2.706, 3.48, -16.762], [-3.869, 0.516, -16.745], [-2.113, 8.1, -14.584], [-7.283, 1.8, -14.488], [-3.039, 5.296, -14.497], [-5.284, -0.652, -14.467], [-1.03, 2.8, -14.466], [-4.117, 2.367, -14.467], [-2.176, -0.156, -14.422], [-6.286, 4.693, -14.416], [-5.182, 7.489, -14.448], [-6.229, -3.486, -14.478], [-9.195, 4.03, -14.401], [-8.204, -1.223, -14.374], [-8.029, -4.641, -12.058], [-2.011, 5.782, -12.018], [-8.028, 2.327, -12.027], [-6.018, -1.136, -11.995], [-6.038, 5.79, -11.925], [-2.03, -1.091, -11.891], [-4.032, 2.332, -11.812], [-4.003, 6.968, -11.14], [-6.052, -3.457, -11.131], [-10.006, 3.493, -11.099], [-1.982, 3.478, -11.085], [-8.034, 0.014, -11.103], [-4.045, 0.008, -11.009], [-6.056, 3.47, -11.02], [-4.015, 6.959, -8.642], [-6.03, -3.47, -8.641], [-10.024, 3.482, -8.621], [-1.996, 3.48, -8.615], [-8.038, -0.001, -8.626], [-4.025, 0.001, -8.563], [-6.036, 3.483, -8.573], [-4.009, 4.64, -7.798], [-2.009, 8.113, -7.797], [-1.999, 1.161, -7.791], [-4.019, -2.328, -7.794], [-8.023, -2.314, -7.789], [-8.036, 4.649, -7.781], [-6.037, 1.158, -7.779], [-8.027, -2.317, -5.325], [-2.007, 8.11, -5.325], [-6.02, 1.158, -5.325], [-8.027, 4.634, -5.325], [-2.007, 1.158, -5.325], [-4.013, 4.634, -5.325], [-4.013, -2.317, -5.325], [-6.02, -1.158, -4.506], [-8.027, 2.317, -4.506], [-4.013, 2.317, -4.506], [-6.02, 5.793, -4.506], [-8.027, -4.634, -4.506], [-2.007, 5.793, -4.506], [-2.007, -1.158, -4.506], [-6.02, -1.158, -2.048], [-8.027, 2.317, -2.048], [-4.013, 2.317, -2.048], [-6.02, 5.793, -2.048], [-8.027, -4.634, -2.048], [-2.007, 5.793, -2.048], [-2.007, -1.158, -2.048], [-4.013, 0.0, -1.229], [-6.02, 3.476, -1.229], [-2.007, 3.476, -1.229], [-4.013, 6.951, -1.229], [-6.02, -3.476, -1.229], [-8.027, 0.0, -1.229], [-2.007, 10.427, -1.229], [-4.013, 0.0, 1.229], [-6.02, 3.476, 1.229], [-2.007, 3.476, 1.229], [-4.013, 6.951, 1.229], [-6.02, -3.476, 1.229], [-8.027, 0.0, 1.229], [0.0, 0.0, 1.229], [-2.007, 1.158, 2.048], [-4.013, 4.634, 2.048], [-8.027, -2.317, 2.048], [-2.007, 8.11, 2.048], [-4.013, -2.317, 2.048], [-6.02, 1.158, 2.048], [-8.027, 4.634, 2.048], [-2.007, 1.158, 4.506], [-4.013, 4.634, 4.506], [-8.027, -2.317, 4.506], [-2.007, 8.11, 4.506], [-4.013, -2.317, 4.506], [-6.02, 1.158, 4.506], [-8.027, 4.634, 4.506], [-8.027, -4.634, 5.325], [-2.007, 5.793, 5.325], [-6.02, -1.158, 5.325], [-8.027, 2.317, 5.325], [-2.007, -1.158, 5.325], [-4.013, 2.317, 5.325], [-6.02, 5.793, 5.325], [-2.008, -1.138, 7.78], [-8.031, -4.627, 7.783], [-1.998, 5.794, 7.793], [-8.032, 2.314, 7.795], [-6.035, 5.8, 7.791], [-6.023, -1.157, 7.797], [-4.019, 2.322, 7.794], [-4.013, 6.966, 8.559], [-10.032, 3.488, 8.607], [-4.013, 0.006, 8.618], [-2.007, 3.471, 8.618], [-8.02, -0.001, 8.644], [-6.03, 3.48, 8.614], [-6.036, -3.474, 8.629], [-4.007, 6.996, 10.998], [-10.03, 3.468, 11.078], [-3.998, -0.017, 11.089], [-1.991, 3.466, 11.1], [-8.037, -0.018, 11.134], [-6.027, -3.455, 11.108], [-6.036, 3.477, 11.091], [-4.003, 4.675, 11.839], [-3.997, -2.335, 11.961], [-2.013, 8.109, 11.973], [-5.996, 1.146, 12.002], [-8.034, 4.652, 11.998], [-1.992, 1.147, 12.009], [-8.042, -2.341, 12.065], [-4.674, 2.367, 14.339], [-1.664, 2.844, 14.422], [-6.838, -3.378, 14.416], [-7.763, 1.68, 14.455], [-8.795, -1.198, 14.434], [-5.745, -0.602, 14.422], [-7.686, -6.365, 14.431], [-3.817, 5.444, 14.405], [-2.614, 0.104, 14.441], [-6.877, 4.808, 14.451], [-2.596, 8.167, 14.478], [-3.806, -2.752, 14.483], [-5.445, 5.863, 16.746], [-3.364, 3.571, 16.767], [-7.411, 0.028, 16.788], [-4.362, 0.612, 16.782], [-2.384, 6.403, 16.781], [-6.453, -5.078, 16.849], [-9.399, 2.398, 16.826], [-2.36, -1.678, 16.754], [-5.43, -2.27, 16.849], [-6.459, 2.995, 16.771], [-1.334, 1.219, 16.881], [-8.449, -2.86, 16.855], [-8.064, 3.553, 19.156], [-6.035, 1.225, 19.117], [-5.039, 4.107, 19.118], [-9.057, 0.633, 19.136], [-4.007, -1.103, 19.143], [-4.06, 6.98, 19.128], [-1.042, -0.554, 19.17], [-5.002, -3.966, 19.18], [-2.079, 4.711, 19.191], [-8.049, -4.544, 19.232], [-7.043, -1.634, 19.168], [-3.027, 1.794, 19.152], [-2.662, 8.109, 21.48], [-8.687, -1.086, 21.507], [-7.65, 1.789, 21.474], [-3.694, 5.271, 21.566], [-6.654, -3.387, 21.49], [-6.682, 4.693, 21.478], [-3.653, -2.842, 21.542], [-7.73, -6.343, 21.503], [-4.686, 2.377, 21.502], [-2.695, 0.063, 21.502], [-1.706, 2.98, 21.549], [-5.65, -0.519, 21.528]]}}, {"contact_face": "(111)", "contact_strains_percent": [3.6, 3.6], "area_angstrom2": 97.6, "formula": "Ag52Ge112In20", "electron_barrier_eV": 0.73, "hole_barrier_eV": -0.08, "interface_energy_J_per_m2": 0.61, "k_mesh": [4, 4, 1], "largest_force_eV_per_angstrom": 0.035, "relaxation_settled": true, "thickest_mixed_layer_angstrom": 0.0, "contact_atoms": 72, "contact_atoms_over_3.6_angstrom_from_the_semiconductors": 48, "structure_from_the_learned_potential": {"lattice_angstrom": [[-2.007, 10.427, 0.0], [-8.027, -6.951, 0.0], [0.842, -4.798, 40.687]], "species": ["In", "In", "In", "Ag", "Ag", "Ag", "Ag", "Ag", "Ag", "Ag", "Ag", "Ag", "Ag", "Ag", "Ag", "Ag", "In", "In", "In", "In", "Ag", "Ag", "Ag", "Ag", "Ge", "Ge", "Ge", "Ge", "Ge", "Ge", "Ge", "Ge", "Ge", "Ge", "Ge", "Ge", "Ge", "Ge", "Ge", "Ge", "Ge", "Ge", "Ge", "Ge", "Ge", "Ge", "Ge", "Ge", "Ge", "Ge", "Ge", "Ge", "Ge", "Ge", "Ge", "Ge", "Ge", "Ge", "Ge", "Ge", "Ge", "Ge", "Ge", "Ge", "Ge", "Ge", "Ge", "Ge", "Ge", "Ge", "Ge", "Ge", "Ge", "Ge", "Ge", "Ge", "Ge", "Ge", "Ge", "Ge", "Ge", "Ge", "Ge", "Ge", "Ge", "Ge", "Ge", "Ge", "Ge", "Ge", "Ge", "Ge", "Ge", "Ge", "Ge", "Ge", "Ge", "Ge", "Ge", "Ge", "Ge", "Ge", "Ge", "Ge", "Ge", "Ge", "Ge", "Ge", "Ge", "Ge", "Ge", "Ge", "Ge", "Ge", "Ge", "Ge", "Ge", "Ge", "Ge", "Ge", "Ge", "Ge", "Ge", "Ge", "Ge", "Ge", "Ge", "Ge", "Ge", "Ge", "Ge", "Ge", "Ge", "Ge", "Ge", "Ge", "Ag", "In", "Ag", "Ag", "In", "In", "In", "Ag", "Ag", "Ag", "Ag", "Ag", "Ag", "Ag", "Ag", "Ag", "Ag", "Ag", "In", "Ag", "Ag", "Ag", "In", "In", "Ag", "Ag", "Ag", "In", "Ag", "Ag", "Ag", "In", "Ag", "Ag", "Ag", "In", "Ag", "Ag", "Ag", "In", "Ag", "Ag", "Ag", "In", "Ag", "Ag", "Ag", "In"], "cartesian_positions_angstrom": [[-7.694, -4.032, -16.926], [-3.85, 7.58, -16.878], [-5.754, 1.848, -16.776], [-0.628, -0.024, -16.822], [-6.741, -1.035, -16.832], [-3.731, -0.426, -16.809], [-8.757, 1.17, -16.814], [-2.675, 2.449, -16.81], [-1.804, 5.244, -16.828], [-4.832, -3.336, -16.804], [-4.734, 4.665, -16.771], [-7.737, 4.102, -16.777], [-5.235, 6.388, -14.506], [-2.058, -1.129, -14.496], [-4.025, 1.382, -14.487], [-8.991, 2.86, -14.473], [-4.965, -1.536, -14.454], [-1.053, 1.592, -14.44], [-2.163, 7.05, -14.419], [-8.073, -2.228, -14.442], [-6.064, -4.642, -14.42], [-7.053, 0.737, -14.401], [-3.111, 4.122, -14.387], [-6.084, 3.571, -14.343], [-6.012, 5.76, -12.078], [-7.979, 2.326, -12.078], [-4.031, 2.335, -12.049], [-8.038, -4.683, -11.967], [-2.006, -1.161, -11.94], [-5.951, -1.162, -11.938], [-2.025, 5.835, -11.949], [-5.993, -3.508, -11.125], [-2.021, 3.473, -11.12], [-7.997, 0.021, -11.121], [-6.012, 3.48, -11.118], [-10.005, 3.423, -11.077], [-4.057, 6.955, -11.061], [-3.974, 0.039, -11.049], [-6.022, -3.488, -8.64], [-2.005, 3.484, -8.636], [-8.012, 0.001, -8.637], [-6.017, 3.478, -8.636], [-10.013, 3.464, -8.614], [-4.025, 6.945, -8.604], [-4.004, 0.016, -8.596], [-8.021, -2.317, -7.796], [-2.002, 8.098, -7.789], [-1.987, 1.164, -7.788], [-4.023, -2.313, -7.787], [-8.018, 4.63, -7.783], [-4.014, 4.63, -7.784], [-6.017, 1.167, -7.783], [-8.027, -2.317, -5.325], [-2.007, 8.11, -5.325], [-6.02, 1.158, -5.325], [-8.027, 4.634, -5.325], [-2.007, 1.158, -5.325], [-4.013, 4.634, -5.325], [-4.013, -2.317, -5.325], [-6.02, -1.158, -4.506], [-8.027, 2.317, -4.506], [-4.013, 2.317, -4.506], [-6.02, 5.793, -4.506], [-8.027, -4.634, -4.506], [-2.007, 5.793, -4.506], [-2.007, -1.158, -4.506], [-6.02, -1.158, -2.048], [-8.027, 2.317, -2.048], [-4.013, 2.317, -2.048], [-6.02, 5.793, -2.048], [-8.027, -4.634, -2.048], [-2.007, 5.793, -2.048], [-2.007, -1.158, -2.048], [-4.013, 0.0, -1.229], [-6.02, 3.476, -1.229], [-2.007, 3.476, -1.229], [-4.013, 6.951, -1.229], [-6.02, -3.476, -1.229], [-8.027, 0.0, -1.229], [-2.007, 10.427, -1.229], [-4.013, 0.0, 1.229], [-6.02, 3.476, 1.229], [-2.007, 3.476, 1.229], [-4.013, 6.951, 1.229], [-6.02, -3.476, 1.229], [-8.027, 0.0, 1.229], [0.0, 0.0, 1.229], [-2.007, 1.158, 2.048], [-4.013, 4.634, 2.048], [-8.027, -2.317, 2.048], [-2.007, 8.11, 2.048], [-4.013, -2.317, 2.048], [-6.02, 1.158, 2.048], [-8.027, 4.634, 2.048], [-2.007, 1.158, 4.506], [-4.013, 4.634, 4.506], [-8.027, -2.317, 4.506], [-2.007, 8.11, 4.506], [-4.013, -2.317, 4.506], [-6.02, 1.158, 4.506], [-8.027, 4.634, 4.506], [-8.027, -4.634, 5.325], [-2.007, 5.793, 5.325], [-6.02, -1.158, 5.325], [-8.027, 2.317, 5.325], [-2.007, -1.158, 5.325], [-4.013, 2.317, 5.325], [-6.02, 5.793, 5.325], [-1.998, -1.17, 7.779], [-2.01, 5.785, 7.781], [-6.038, -1.166, 7.786], [-4.012, 2.327, 7.788], [-8.026, 2.314, 7.79], [-6.036, 5.794, 7.79], [-8.031, -4.637, 7.792], [-4.015, -0.008, 8.558], [-4.018, 6.936, 8.608], [-10.03, 3.469, 8.625], [-6.026, 3.48, 8.634], [-8.044, -0.003, 8.634], [-2.003, 3.48, 8.642], [-6.034, -3.478, 8.648], [-4.001, -0.026, 10.992], [-4.04, 6.941, 11.074], [-0.033, -0.015, 11.102], [-8.06, -0.013, 11.118], [-6.03, 3.48, 11.121], [-1.992, 3.471, 11.128], [-6.035, -3.45, 11.139], [-6.005, 1.112, 11.89], [-2.049, 1.143, 11.967], [-4.008, -2.304, 11.988], [-4.005, 4.619, 12.028], [-8.068, 4.644, 12.036], [-2.05, 8.09, 12.034], [-8.04, -2.296, 12.092], [-8.681, -0.109, 14.384], [-7.456, 2.839, 14.392], [-1.494, 4.022, 14.412], [-6.687, 5.761, 14.476], [-3.608, 6.287, 14.447], [-5.436, 0.419, 14.437], [-7.672, -5.265, 14.448], [-4.474, 3.498, 14.471], [-6.694, -2.327, 14.466], [-2.556, 9.088, 14.457], [-3.578, -1.9, 14.488], [-2.492, 0.996, 14.482], [-6.923, -0.589, 16.764], [-1.914, 5.69, 16.794], [-5.833, 2.257, 16.806], [-3.872, -0.087, 16.804], [-0.848, 0.405, 16.806], [-3.939, 8.006, 16.822], [-2.854, 2.806, 16.785], [-4.954, 5.169, 16.839], [-7.91, -3.582, 16.846], [-7.944, 4.561, 16.865], [-4.972, -2.957, 16.84], [-8.923, 1.606, 16.862], [-3.231, 4.534, 19.149], [-4.222, 1.654, 19.166], [-1.222, 2.197, 19.148], [-6.241, 3.978, 19.166], [-5.25, -1.22, 19.17], [-6.242, -4.134, 19.207], [-5.256, 6.874, 19.193], [-8.234, -1.828, 19.139], [-9.257, 3.371, 19.183], [-2.256, 7.409, 19.168], [-7.215, 1.074, 19.161], [-2.243, -0.675, 19.164], [-6.571, 5.732, 21.532], [-7.572, 2.826, 21.487], [-4.607, 3.412, 21.501], [-7.595, -5.322, 21.524], [-8.565, -0.14, 21.479], [-1.556, 3.924, 21.494], [-6.577, -2.404, 21.542], [-3.541, 6.277, 21.543], [-2.582, 1.053, 21.506], [-3.569, -1.82, 21.537], [-2.573, 9.167, 21.494], [-5.57, 0.504, 21.557]]}, "structure_relaxed_in_r2scan": {"lattice_angstrom": [[-2.007, 10.427, 0.0], [-8.027, -6.951, 0.0], [0.782, -4.89, 40.69]], "species": ["In", "In", "In", "Ag", "Ag", "Ag", "Ag", "Ag", "Ag", "Ag", "Ag", "Ag", "Ag", "Ag", "Ag", "Ag", "In", "In", "In", "In", "Ag", "Ag", "Ag", "Ag", "Ge", "Ge", "Ge", "Ge", "Ge", "Ge", "Ge", "Ge", "Ge", "Ge", "Ge", "Ge", "Ge", "Ge", "Ge", "Ge", "Ge", "Ge", "Ge", "Ge", "Ge", "Ge", "Ge", "Ge", "Ge", "Ge", "Ge", "Ge", "Ge", "Ge", "Ge", "Ge", "Ge", "Ge", "Ge", "Ge", "Ge", "Ge", "Ge", "Ge", "Ge", "Ge", "Ge", "Ge", "Ge", "Ge", "Ge", "Ge", "Ge", "Ge", "Ge", "Ge", "Ge", "Ge", "Ge", "Ge", "Ge", "Ge", "Ge", "Ge", "Ge", "Ge", "Ge", "Ge", "Ge", "Ge", "Ge", "Ge", "Ge", "Ge", "Ge", "Ge", "Ge", "Ge", "Ge", "Ge", "Ge", "Ge", "Ge", "Ge", "Ge", "Ge", "Ge", "Ge", "Ge", "Ge", "Ge", "Ge", "Ge", "Ge", "Ge", "Ge", "Ge", "Ge", "Ge", "Ge", "Ge", "Ge", "Ge", "Ge", "Ge", "Ge", "Ge", "Ge", "Ge", "Ge", "Ge", "Ge", "Ge", "Ge", "Ge", "Ge", "Ag", "In", "Ag", "Ag", "In", "In", "In", "Ag", "Ag", "Ag", "Ag", "Ag", "Ag", "Ag", "Ag", "Ag", "Ag", "Ag", "In", "Ag", "Ag", "Ag", "In", "In", "Ag", "Ag", "Ag", "In", "Ag", "Ag", "Ag", "In", "Ag", "Ag", "Ag", "In", "Ag", "Ag", "Ag", "In", "Ag", "Ag", "Ag", "In", "Ag", "Ag", "Ag", "In"], "cartesian_positions_angstrom": [[-7.704, -3.989, -16.924], [-3.892, 7.596, -16.86], [-5.776, 1.886, -16.746], [-0.643, 0.02, -16.791], [-6.764, -0.991, -16.822], [-3.748, -0.393, -16.783], [-8.8, 1.211, -16.806], [-2.658, 2.472, -16.804], [-1.803, 5.305, -16.864], [-4.847, -3.3, -16.786], [-4.738, 4.688, -16.771], [-7.748, 4.132, -16.778], [-5.267, 6.396, -14.491], [-2.067, -1.126, -14.49], [-4.049, 1.42, -14.475], [-9.008, 2.888, -14.454], [-4.991, -1.498, -14.42], [-1.067, 1.61, -14.391], [-2.248, 7.039, -14.375], [-8.118, -2.173, -14.405], [-6.088, -4.606, -14.426], [-7.096, 0.794, -14.407], [-3.143, 4.139, -14.411], [-6.102, 3.618, -14.345], [-6.0, 5.74, -12.043], [-7.983, 2.296, -12.046], [-4.022, 2.292, -12.011], [-8.024, -4.689, -11.926], [-2.006, -1.189, -11.931], [-5.955, -1.194, -11.888], [-2.009, 5.804, -11.895], [-5.978, -3.531, -11.102], [-2.017, 3.442, -11.097], [-7.991, 0.001, -11.095], [-6.004, 3.45, -11.107], [-10.008, 3.405, -11.075], [-4.049, 6.934, -11.045], [-3.968, 0.004, -11.029], [-6.015, -3.508, -8.622], [-2.006, 3.475, -8.619], [-8.005, -0.01, -8.615], [-6.015, 3.464, -8.625], [-10.014, 3.452, -8.61], [-4.017, 6.934, -8.589], [-4.003, -0.004, -8.582], [-8.016, -2.33, -7.799], [-1.998, 8.089, -7.789], [-1.986, 1.151, -7.792], [-4.017, -2.329, -7.786], [-8.016, 4.613, -7.785], [-4.013, 4.619, -7.786], [-6.01, 1.155, -7.783], [-8.027, -2.317, -5.325], [-2.007, 8.11, -5.325], [-6.02, 1.158, -5.325], [-8.027, 4.634, -5.325], [-2.007, 1.158, -5.325], [-4.013, 4.634, -5.325], [-4.013, -2.317, -5.325], [-6.02, -1.158, -4.506], [-8.027, 2.317, -4.506], [-4.013, 2.317, -4.506], [-6.02, 5.793, -4.506], [-8.027, -4.634, -4.506], [-2.007, 5.793, -4.506], [-2.007, -1.158, -4.506], [-6.02, -1.158, -2.048], [-8.027, 2.317, -2.048], [-4.013, 2.317, -2.048], [-6.02, 5.793, -2.048], [-8.027, -4.634, -2.048], [-2.007, 5.793, -2.048], [-2.007, -1.158, -2.048], [-4.013, 0.0, -1.229], [-6.02, 3.476, -1.229], [-2.007, 3.476, -1.229], [-4.013, 6.951, -1.229], [-6.02, -3.476, -1.229], [-8.027, 0.0, -1.229], [-2.007, 10.427, -1.229], [-4.013, 0.0, 1.229], [-6.02, 3.476, 1.229], [-2.007, 3.476, 1.229], [-4.013, 6.951, 1.229], [-6.02, -3.476, 1.229], [-8.027, 0.0, 1.229], [0.0, 0.0, 1.229], [-2.007, 1.158, 2.048], [-4.013, 4.634, 2.048], [-8.027, -2.317, 2.048], [-2.007, 8.11, 2.048], [-4.013, -2.317, 2.048], [-6.02, 1.158, 2.048], [-8.027, 4.634, 2.048], [-2.007, 1.158, 4.506], [-4.013, 4.634, 4.506], [-8.027, -2.317, 4.506], [-2.007, 8.11, 4.506], [-4.013, -2.317, 4.506], [-6.02, 1.158, 4.506], [-8.027, 4.634, 4.506], [-8.027, -4.634, 5.325], [-2.007, 5.793, 5.325], [-6.02, -1.158, 5.325], [-8.027, 2.317, 5.325], [-2.007, -1.158, 5.325], [-4.013, 2.317, 5.325], [-6.02, 5.793, 5.325], [-2.0, -1.163, 7.782], [-2.01, 5.797, 7.782], [-6.033, -1.156, 7.788], [-4.013, 2.334, 7.791], [-8.033, 2.323, 7.793], [-6.032, 5.804, 7.795], [-8.033, -4.624, 7.792], [-4.013, 0.002, 8.555], [-4.012, 6.946, 8.611], [-10.036, 3.484, 8.61], [-6.028, 3.488, 8.618], [-8.038, 0.005, 8.617], [-2.006, 3.492, 8.622], [-6.032, -3.468, 8.634], [-3.992, -0.003, 10.994], [-4.032, 6.968, 11.077], [-0.037, 0.01, 11.078], [-8.064, 0.004, 11.095], [-6.035, 3.502, 11.105], [-1.998, 3.491, 11.099], [-6.034, -3.421, 11.118], [-6.01, 1.137, 11.858], [-2.041, 1.176, 11.943], [-4.012, -2.283, 11.977], [-4.005, 4.64, 11.992], [-8.073, 4.67, 11.987], [-2.029, 8.126, 12.002], [-8.046, -2.282, 12.055], [-8.642, -0.12, 14.38], [-7.415, 2.854, 14.376], [-1.444, 4.032, 14.403], [-6.653, 5.765, 14.499], [-3.597, 6.275, 14.421], [-5.352, 0.448, 14.395], [-7.655, -5.293, 14.4], [-4.425, 3.512, 14.459], [-6.658, -2.333, 14.441], [-2.523, 9.055, 14.447], [-3.575, -1.909, 14.479], [-2.439, 0.99, 14.472], [-6.884, -0.574, 16.725], [-1.898, 5.683, 16.786], [-5.801, 2.263, 16.81], [-3.834, -0.09, 16.787], [-0.814, 0.371, 16.784], [-3.934, 7.996, 16.809], [-2.83, 2.796, 16.754], [-4.947, 5.161, 16.866], [-7.885, -3.6, 16.824], [-7.949, 4.545, 16.9], [-4.969, -2.953, 16.832], [-8.899, 1.584, 16.856], [-3.217, 4.504, 19.147], [-4.208, 1.665, 19.171], [-1.196, 2.178, 19.113], [-6.282, 3.968, 19.178], [-5.252, -1.19, 19.156], [-6.231, -4.116, 19.202], [-5.268, 6.867, 19.19], [-8.234, -1.827, 19.114], [-9.277, 3.342, 19.203], [-2.28, 7.376, 19.154], [-7.217, 1.056, 19.164], [-2.239, -0.685, 19.176], [-6.602, 5.728, 21.549], [-7.596, 2.795, 21.502], [-4.641, 3.409, 21.5], [-7.59, -5.339, 21.503], [-8.616, -0.193, 21.493], [-1.592, 3.88, 21.499], [-6.603, -2.417, 21.542], [-3.59, 6.239, 21.544], [-2.598, 1.054, 21.495], [-3.602, -1.85, 21.548], [-2.616, 9.124, 21.502], [-5.596, 0.488, 21.578]]}}, {"contact_face": "(110)", "contact_strains_percent": [4.9, -6.0], "area_angstrom2": 97.6, "formula": "Ag50Ge112In23", "electron_barrier_eV": 0.72, "hole_barrier_eV": -0.07, "interface_energy_J_per_m2": 0.57, "k_mesh": [4, 2, 1], "largest_force_eV_per_angstrom": 0.057, "relaxation_settled": true, "thickest_mixed_layer_angstrom": 0.0, "contact_atoms": 73, "contact_atoms_over_3.6_angstrom_from_the_semiconductors": 55, "structure_from_the_learned_potential": {"lattice_angstrom": [[0.0, 6.951, 0.0], [-14.047, -3.476, 0.0], [3.378, -0.085, 41.195]], "species": ["In", "In", "Ag", "Ag", "In", "Ag", "Ag", "In", "Ag", "Ag", "Ag", "Ag", "Ag", "Ag", "Ag", "Ag", "In", "Ag", "In", "In", "In", "In", "Ag", "In", "Ge", "Ge", "Ge", "Ge", "Ge", "Ge", "Ge", "Ge", "Ge", "Ge", "Ge", "Ge", "Ge", "Ge", "Ge", "Ge", "Ge", "Ge", "Ge", "Ge", "Ge", "Ge", "Ge", "Ge", "Ge", "Ge", "Ge", "Ge", "Ge", "Ge", "Ge", "Ge", "Ge", "Ge", "Ge", "Ge", "Ge", "Ge", "Ge", "Ge", "Ge", "Ge", "Ge", "Ge", "Ge", "Ge", "Ge", "Ge", "Ge", "Ge", "Ge", "Ge", "Ge", "Ge", "Ge", "Ge", "Ge", "Ge", "Ge", "Ge", "Ge", "Ge", "Ge", "Ge", "Ge", "Ge", "Ge", "Ge", "Ge", "Ge", "Ge", "Ge", "Ge", "Ge", "Ge", "Ge", "Ge", "Ge", "Ge", "Ge", "Ge", "Ge", "Ge", "Ge", "Ge", "Ge", "Ge", "Ge", "Ge", "Ge", "Ge", "Ge", "Ge", "Ge", "Ge", "Ge", "Ge", "Ge", "Ge", "Ge", "Ge", "Ge", "Ge", "Ge", "Ge", "Ge", "Ge", "Ge", "Ge", "Ge", "Ge", "Ge", "Ag", "In", "Ag", "In", "In", "In", "Ag", "Ag", "In", "Ag", "Ag", "Ag", "Ag", "Ag", "Ag", "Ag", "Ag", "In", "In", "In", "Ag", "Ag", "Ag", "Ag", "In", "Ag", "Ag", "Ag", "Ag", "Ag", "Ag", "Ag", "Ag", "Ag", "In", "Ag", "In", "Ag", "In", "Ag", "In", "Ag", "Ag", "Ag", "Ag", "Ag", "Ag", "Ag", "Ag"], "cartesian_positions_angstrom": [[-5.383, 3.199, -17.605], [-12.623, -2.384, -18.171], [-0.293, 3.32, -17.916], [-3.628, 0.938, -17.75], [-1.976, 5.608, -17.741], [-7.08, -1.511, -17.313], [-10.881, 2.401, -17.739], [-8.707, 0.836, -16.904], [-13.37, 2.072, -16.324], [-0.881, 0.96, -16.314], [-2.646, 3.172, -16.209], [-5.918, 0.822, -16.019], [-4.4, -1.531, -16.028], [-11.611, -0.114, -16.556], [-9.092, 3.859, -15.972], [-1.72, 5.469, -14.71], [-3.257, 0.81, -14.596], [-9.731, -0.782, -14.49], [-0.052, 3.174, -14.656], [-5.247, 3.087, -14.421], [-6.939, -1.382, -14.418], [-12.022, -2.526, -15.124], [-7.981, 1.813, -14.339], [-10.978, 1.79, -14.456], [-1.999, 5.804, -12.158], [-8.008, 2.29, -11.866], [-4.005, 2.314, -12.008], [-13.999, -1.079, -12.043], [-9.988, -1.15, -11.955], [-6.102, -1.177, -11.86], [-11.941, 2.299, -11.956], [-1.988, 3.508, -11.169], [-6.018, 3.452, -11.007], [-14.029, -3.454, -11.263], [-4.009, -0.03, -11.164], [-11.999, -0.002, -11.069], [-9.994, 3.5, -11.055], [-8.052, 0.004, -10.953], [-2.008, 3.476, -8.673], [-14.041, 3.479, -8.728], [-5.999, 3.468, -8.562], [-4.006, -0.006, -8.664], [-12.046, -0.001, -8.61], [-10.035, 3.486, -8.6], [-8.028, -0.0, -8.53], [-3.99, 4.639, -7.787], [-1.995, 1.156, -7.823], [-14.057, 1.172, -7.814], [-12.058, -2.321, -7.793], [-5.998, 1.147, -7.77], [-8.023, 4.624, -7.763], [-10.047, 1.166, -7.77], [-8.027, 4.634, -5.325], [-4.013, 4.634, -5.325], [-6.02, 1.158, -5.325], [0.0, 4.634, -5.325], [-2.007, 1.158, -5.325], [-10.033, 1.158, -5.325], [-12.04, -2.317, -5.325], [-6.02, -1.158, -4.506], [-2.007, 5.793, -4.506], [-4.013, 2.317, -4.506], [-12.04, 2.317, -4.506], [0.0, 2.317, -4.506], [-8.027, 2.317, -4.506], [-10.033, -1.158, -4.506], [-6.02, -1.158, -2.048], [-2.007, 5.793, -2.048], [-4.013, 2.317, -2.048], [-12.04, 2.317, -2.048], [0.0, 2.317, -2.048], [-8.027, 2.317, -2.048], [-10.033, -1.158, -2.048], [-4.013, 0.0, -1.229], [0.0, 6.951, -1.229], [-2.007, 3.476, -1.229], [-10.033, 3.476, -1.229], [-12.04, 0.0, -1.229], [-6.02, 3.476, -1.229], [-8.027, 0.0, -1.229], [-4.013, 0.0, 1.229], [0.0, 6.951, 1.229], [-2.007, 3.476, 1.229], [-10.033, 3.476, 1.229], [-12.04, 0.0, 1.229], [-6.02, 3.476, 1.229], [-8.027, 0.0, 1.229], [-2.007, 1.158, 2.048], [-12.04, -2.317, 2.048], [0.0, 4.634, 2.048], [-8.027, 4.634, 2.048], [-10.033, 1.158, 2.048], [-4.013, 4.634, 2.048], [-6.02, 1.158, 2.048], [-2.007, 1.158, 4.506], [-12.04, -2.317, 4.506], [0.0, 4.634, 4.506], [-8.027, 4.634, 4.506], [-10.033, 1.158, 4.506], [-4.013, 4.634, 4.506], [-6.02, 1.158, 4.506], [0.0, 2.317, 5.325], [-10.033, -1.158, 5.325], [-12.04, 2.317, 5.325], [-6.02, -1.158, 5.325], [-8.027, 2.317, 5.325], [-2.007, 5.793, 5.325], [-4.013, 2.317, 5.325], [-12.06, 2.335, 7.774], [-10.033, -1.144, 7.767], [-0.047, 2.312, 7.782], [-8.0, 2.306, 7.787], [-2.02, 5.795, 7.799], [-4.016, 2.316, 7.81], [-6.001, -1.163, 7.8], [-12.074, 0.0, 8.528], [-10.02, 3.48, 8.539], [-8.016, -0.019, 8.623], [-2.027, 3.492, 8.673], [-0.022, 0.002, 8.646], [-6.015, 3.477, 8.669], [-4.009, 0.005, 8.682], [-12.078, -0.004, 10.956], [-10.031, 3.479, 10.976], [-2.007, 3.486, 11.176], [-7.992, -0.033, 11.106], [-0.058, 0.015, 11.14], [-6.015, 3.439, 11.16], [-4.014, 0.02, 11.179], [-12.025, -2.32, 11.823], [-10.068, 1.154, 11.745], [-13.995, 1.158, 12.013], [-8.058, 4.554, 12.006], [-4.048, 4.639, 12.064], [-6.032, 1.136, 12.094], [-2.031, 1.185, 12.134], [-8.44, -0.788, 14.132], [-11.147, -1.815, 14.288], [-3.202, 3.196, 14.437], [-10.693, 1.152, 14.296], [-4.666, -1.344, 14.621], [-0.201, 3.729, 14.649], [-1.365, 1.074, 14.616], [-6.254, 1.05, 14.647], [-7.965, 3.389, 14.736], [-13.114, 2.844, 14.329], [-1.986, 5.58, 15.92], [-3.783, 0.907, 16.136], [-5.434, 3.272, 16.305], [-8.69, 1.072, 16.321], [-6.912, -1.294, 16.469], [-13.127, -1.774, 16.202], [-10.829, 3.106, 16.203], [-2.706, 3.264, 17.475], [-9.621, -1.588, 17.296], [-13.471, 2.357, 17.283], [-1.317, 0.91, 17.597], [-4.35, -1.401, 17.812], [-11.55, 0.383, 17.094], [-7.833, 3.282, 17.947], [-6.056, 0.949, 17.963], [-3.481, 0.839, 19.385], [-5.028, 3.182, 19.388], [0.057, 3.301, 18.698], [-1.726, 5.485, 19.118], [-6.726, -1.509, 19.645], [-8.606, 0.468, 19.066], [-10.51, 2.409, 18.876], [-12.181, -2.346, 18.757], [-5.757, 0.716, 21.203], [-4.091, -1.551, 20.939], [-2.335, 3.162, 20.617], [-0.621, 0.937, 20.44], [-9.497, -2.232, 20.133], [-7.543, 2.803, 20.718], [-13.02, 2.138, 20.309], [-11.261, -0.06, 20.208], [-1.307, 5.504, 22.086], [-3.036, 0.796, 22.28], [-11.947, -2.522, 21.737], [0.406, 3.248, 21.878], [-4.785, 3.048, 22.472], [-6.44, -1.662, 22.883], [-8.443, 0.007, 21.788], [-10.241, 2.16, 21.754]]}, "structure_relaxed_in_r2scan": {"lattice_angstrom": [[0.0, 6.951, 0.0], [-14.047, -3.476, 0.0], [3.403, -0.092, 41.098]], "species": ["In", "In", "Ag", "Ag", "In", "Ag", "Ag", "In", "Ag", "Ag", "Ag", "Ag", "Ag", "Ag", "Ag", "Ag", "In", "Ag", "In", "In", "In", "In", "Ag", "In", "Ge", "Ge", "Ge", "Ge", "Ge", "Ge", "Ge", "Ge", "Ge", "Ge", "Ge", "Ge", "Ge", "Ge", "Ge", "Ge", "Ge", "Ge", "Ge", "Ge", "Ge", "Ge", "Ge", "Ge", "Ge", "Ge", "Ge", "Ge", "Ge", "Ge", "Ge", "Ge", "Ge", "Ge", "Ge", "Ge", "Ge", "Ge", "Ge", "Ge", "Ge", "Ge", "Ge", "Ge", "Ge", "Ge", "Ge", "Ge", "Ge", "Ge", "Ge", "Ge", "Ge", "Ge", "Ge", "Ge", "Ge", "Ge", "Ge", "Ge", "Ge", "Ge", "Ge", "Ge", "Ge", "Ge", "Ge", "Ge", "Ge", "Ge", "Ge", "Ge", "Ge", "Ge", "Ge", "Ge", "Ge", "Ge", "Ge", "Ge", "Ge", "Ge", "Ge", "Ge", "Ge", "Ge", "Ge", "Ge", "Ge", "Ge", "Ge", "Ge", "Ge", "Ge", "Ge", "Ge", "Ge", "Ge", "Ge", "Ge", "Ge", "Ge", "Ge", "Ge", "Ge", "Ge", "Ge", "Ge", "Ge", "Ge", "Ge", "Ge", "Ag", "In", "Ag", "In", "In", "In", "Ag", "Ag", "In", "Ag", "Ag", "Ag", "Ag", "Ag", "Ag", "Ag", "Ag", "In", "In", "In", "Ag", "Ag", "Ag", "Ag", "In", "Ag", "Ag", "Ag", "Ag", "Ag", "Ag", "Ag", "Ag", "Ag", "In", "Ag", "In", "Ag", "In", "Ag", "In", "Ag", "Ag", "Ag", "Ag", "Ag", "Ag", "Ag", "Ag"], "cartesian_positions_angstrom": [[-5.42, 3.201, -17.502], [-12.647, -2.402, -18.127], [-0.329, 3.309, -17.883], [-3.624, 0.957, -17.693], [-1.982, 5.619, -17.663], [-7.109, -1.513, -17.226], [-10.901, 2.375, -17.675], [-8.748, 0.802, -16.83], [-13.398, 2.095, -16.292], [-0.908, 0.99, -16.27], [-2.655, 3.186, -16.14], [-5.927, 0.801, -15.98], [-4.402, -1.543, -15.973], [-11.689, -0.13, -16.495], [-9.129, 3.843, -15.912], [-1.723, 5.512, -14.666], [-3.294, 0.811, -14.543], [-9.728, -0.766, -14.476], [-0.03, 3.21, -14.604], [-5.293, 3.067, -14.358], [-6.955, -1.363, -14.369], [-12.012, -2.53, -15.043], [-7.985, 1.795, -14.309], [-10.985, 1.772, -14.453], [-1.999, 5.8, -12.108], [-8.011, 2.318, -11.836], [-4.016, 2.326, -11.948], [-14.002, -1.082, -12.004], [-9.982, -1.13, -11.935], [-6.091, -1.161, -11.832], [-11.941, 2.303, -11.932], [-1.989, 3.507, -11.155], [-6.026, 3.469, -10.999], [-14.026, -3.462, -11.261], [-4.007, -0.031, -11.153], [-11.996, -0.008, -11.07], [-9.994, 3.518, -11.064], [-8.05, 0.023, -10.96], [-2.0, 3.477, -8.659], [-14.027, 3.483, -8.721], [-5.999, 3.475, -8.55], [-3.999, -0.002, -8.652], [-12.034, -0.0, -8.604], [-10.025, 3.494, -8.595], [-8.026, 0.013, -8.526], [-3.988, 4.637, -7.793], [-1.986, 1.152, -7.829], [-14.046, 1.172, -7.822], [-12.046, -2.321, -7.801], [-5.995, 1.148, -7.778], [-8.02, 4.632, -7.772], [-10.042, 1.171, -7.777], [-8.027, 4.634, -5.325], [-4.013, 4.634, -5.325], [-6.02, 1.158, -5.325], [0.0, 4.634, -5.325], [-2.007, 1.158, -5.325], [-10.033, 1.158, -5.325], [-12.04, -2.317, -5.325], [-6.02, -1.158, -4.506], [-2.007, 5.793, -4.506], [-4.013, 2.317, -4.506], [-12.04, 2.317, -4.506], [0.0, 2.317, -4.506], [-8.027, 2.317, -4.506], [-10.033, -1.158, -4.506], [-6.02, -1.158, -2.048], [-2.007, 5.793, -2.048], [-4.013, 2.317, -2.048], [-12.04, 2.317, -2.048], [0.0, 2.317, -2.048], [-8.027, 2.317, -2.048], [-10.033, -1.158, -2.048], [-4.013, 0.0, -1.229], [0.0, 6.951, -1.229], [-2.007, 3.476, -1.229], [-10.033, 3.476, -1.229], [-12.04, 0.0, -1.229], [-6.02, 3.476, -1.229], [-8.027, 0.0, -1.229], [-4.013, 0.0, 1.229], [0.0, 6.951, 1.229], [-2.007, 3.476, 1.229], [-10.033, 3.476, 1.229], [-12.04, 0.0, 1.229], [-6.02, 3.476, 1.229], [-8.027, 0.0, 1.229], [-2.007, 1.158, 2.048], [-12.04, -2.317, 2.048], [0.0, 4.634, 2.048], [-8.027, 4.634, 2.048], [-10.033, 1.158, 2.048], [-4.013, 4.634, 2.048], [-6.02, 1.158, 2.048], [-2.007, 1.158, 4.506], [-12.04, -2.317, 4.506], [0.0, 4.634, 4.506], [-8.027, 4.634, 4.506], [-10.033, 1.158, 4.506], [-4.013, 4.634, 4.506], [-6.02, 1.158, 4.506], [0.0, 2.317, 5.325], [-10.033, -1.158, 5.325], [-12.04, 2.317, 5.325], [-6.02, -1.158, 5.325], [-8.027, 2.317, 5.325], [-2.007, 5.793, 5.325], [-4.013, 2.317, 5.325], [-12.054, 2.342, 7.777], [-10.029, -1.142, 7.77], [-0.034, 2.318, 7.787], [-8.003, 2.308, 7.793], [-2.012, 5.801, 7.804], [-4.013, 2.322, 7.819], [-6.002, -1.16, 7.808], [-12.062, 0.006, 8.519], [-10.017, 3.481, 8.531], [-8.016, -0.019, 8.62], [-2.016, 3.493, 8.656], [-0.012, 0.005, 8.644], [-6.018, 3.476, 8.659], [-4.004, 0.003, 8.67], [-12.057, 0.014, 10.947], [-10.026, 3.485, 10.971], [-1.987, 3.492, 11.156], [-7.978, -0.011, 11.113], [-0.034, 0.032, 11.148], [-6.004, 3.441, 11.156], [-3.999, 0.028, 11.167], [-11.999, -2.295, 11.784], [-10.055, 1.165, 11.723], [-13.976, 1.167, 11.975], [-8.056, 4.564, 11.961], [-4.024, 4.635, 12.022], [-6.008, 1.138, 12.072], [-2.014, 1.195, 12.099], [-8.465, -0.841, 14.135], [-11.251, -1.792, 14.298], [-3.215, 3.194, 14.386], [-10.655, 1.145, 14.285], [-4.65, -1.337, 14.578], [-0.202, 3.71, 14.598], [-1.413, 1.062, 14.6], [-6.262, 1.024, 14.622], [-7.943, 3.359, 14.692], [-13.126, 2.84, 14.311], [-1.988, 5.58, 15.906], [-3.804, 0.892, 16.127], [-5.421, 3.272, 16.285], [-8.669, 1.076, 16.309], [-6.872, -1.29, 16.451], [-13.211, -1.765, 16.213], [-10.857, 3.103, 16.18], [-2.673, 3.243, 17.367], [-9.619, -1.6, 17.172], [-13.487, 2.338, 17.249], [-1.362, 0.851, 17.612], [-4.345, -1.405, 17.818], [-11.558, 0.378, 17.045], [-7.815, 3.324, 17.913], [-6.076, 0.973, 17.94], [-3.517, 0.829, 19.394], [-5.011, 3.198, 19.384], [0.056, 3.27, 18.694], [-1.744, 5.439, 19.14], [-6.71, -1.518, 19.656], [-8.6, 0.426, 19.037], [-10.483, 2.39, 18.839], [-12.173, -2.376, 18.714], [-5.771, 0.713, 21.221], [-4.113, -1.564, 20.99], [-2.333, 3.142, 20.626], [-0.606, 0.918, 20.396], [-9.499, -2.242, 20.064], [-7.557, 2.783, 20.674], [-13.022, 2.11, 20.262], [-11.266, -0.084, 20.153], [-1.296, 5.503, 22.087], [-3.026, 0.799, 22.251], [-11.952, -2.535, 21.679], [0.412, 3.251, 21.851], [-4.793, 3.022, 22.478], [-6.45, -1.67, 22.878], [-8.451, -0.004, 21.757], [-10.27, 2.137, 21.708]]}}], "notes_on_the_results": {"notes": ["at hole barriers under 0.02 eV the Fermi level is inside r²SCAN's own valence band, whose holes may hold the barrier up"]}, "run_times": ["structure search with the learned potential PET-MAD, 3 runs (184 to 185 atoms): 779 to 841 s each on 16 vCPUs (AMD EPYC).", "r²SCAN relaxation in our DFT code, 3 runs (184 to 185 atoms): 140 to 184 s each on 60 vCPUs (AMD EPYC).", "r²SCAN single point in our DFT code (184 atoms): 2,203 s on 60 vCPUs (Intel Xeon).", "r²SCAN single point in our DFT code, 2 runs (184 to 185 atoms): 149 to 392 s each on 60 vCPUs (AMD EPYC)."]}